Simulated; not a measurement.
{"formula": "CuAl3As2Se2", "space_group": "P-4m2", "property": "refractive index and optical absorption", "method": {"name": "r²SCAN by independent particles, moved to HSE06's gap, without excitons, local fields, phonons or spin–orbit coupling", "program": "dft", "known_error": "In our tests on 54 crystals with direct gaps over 1.2 eV, it missed the refractive index measured below the gap by 3% on average, while Abbe numbers were about a quarter too high, and absorption near the edge was often only half the measured."}, "notes": ["The onsets share the error of HSE06's gap. In our tests on 80 compounds of Cu or Ag, HSE06 missed the measured gap by 0.35 eV on average, and was usually too narrow.", "The remaining notes are on the crystal's structure and ground state.", "r²SCAN puts Cu's and Ag's filled d levels too high, so such a compound's gap is typically 0.6 to 1.1 eV too narrow, and can close."], "caution": "Some of these results are doubtful; see the notes after them.", "structure": {"cell": {"a": 3.973, "c": 11.272}, "sites": [["Cu", "1a", 0, 0, 0], ["Al", "1d", 0, 0, 0.5], ["Al", "2f", 0.5, 0.5, 0.247], ["As", "2g", 0, 0.5, 0.3728], ["Se", "2g", 0, 0.5, 0.8779]], "relaxed_in": "r²SCAN", "starting_structure": "a calculated one, made by putting other elements into a structure from the Materials Project or the Crystallography Open Database and relaxing it with the learned potential PET-OMat"}, "values": {"refractive_index_at_long_wavelengths": 2.66, "electronic_permittivity": 7.06, "refractive_index_at_589_nm": 2.91, "refractive_index_at_589_nm_by_polarisation": {"across c": 2.9, "along c": 2.92}, "birefringence_at_long_wavelengths": 0.039, "birefringence_at_589_nm": 0.012, "abbe_number": null, "onset_of_direct_absorption_at_1_per_μm_eV": 2.24, "onset_above_band_gap_eV": 0.21, "onset_of_direct_absorption_at_10_per_μm_eV": 3.45, "direct_absorption_at_589_nm_per_μm": 0.46, "efficiency_of_an_ideal_solar_cell_0.5_μm_thick_by_direct_absorption_percent": 16.4}, "ground_state": {"method": "r²SCAN", "program": "dft", "energy_above_hull_meV_per_atom": 10, "magnetic_order": "none"}, "notes_on_the_results": {"notes": ["Every transition is moved up by 0.63 eV, which makes the least direct gap 2.03 eV, as in HSE06. That is also its band gap.", "The transition across r²SCAN's least direct gap, at Γ, is forbidden or nearly so: its Kane energy 2|p|²/m is under 0.01 eV. The first transition at that point whose mean Kane energy is 1 eV or more lies 0.05 eV higher.", "Some polarisation reaches 1 per μm at 2.14 eV, and at 2.41 eV all of them do, a spread of 0.27 eV. By axis, it is first reached at 2.14 eV across c and 2.41 eV along c.", "Up to 9 eV, the mean ε₂, smoothed, has a peak of 17 at 6.1 eV.", "Light of 589 nm lies above the direct gap, so the index there is the real part of a complex one, which we haven't tested and which can change fast with the wavelength. The mean index rises by 0.1779 from 656 to 486 nm, for an Abbe number of 10.7, which doesn't count, since the crystal absorbs at or near those wavelengths.", "Sunlight (AM1.5G) offers 13.9 mA/cm² above the band gap of 2.03 eV, of which a film 500 nm thick on a mirror, with no reflection at its front, absorbs 10.3. With only the radiative loss of a perfect absorber with that gap, a film's efficiency would be 16.4%."]}, "run_times": {"this_property": ["HSE06 single point with band energies (8 atoms, 147 k-points, bands at 3 k-points): 77 s on 16 vCPUs (Intel Xeon).", "r²SCAN single point with independent-particle optics, 2 runs (8 atoms, 100 k-points): 16 s (1 k-point for the optics, 13 empty bands) and 2.1 min (34 empty bands) on 4 vCPUs (Intel Xeon).", "Together these used 30 vCPU-minutes."]}}